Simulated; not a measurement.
{"formula": "Cs(O2)4", "space_group": "C2/m", "property": "plasma frequency and Fermi velocity", "method": {"name": "r²SCAN", "program": "The DFT code and BoltzTraP2 26.3.1", "known_error": "In our tests on 28 metals, its plasma frequencies missed the measured ones by 13% in the median and were mostly too high, most of all in the magnets Fe and FeSn, at 1.7 and 2.6 times the measured."}, "notes": ["BoltzTraP2 interpolated the bands from 892 irreducible k-points. The sums over the Fermi surface are at 300 K, without spin–orbit coupling. The plasma frequency is Drude's, unscreened. All electrons are taken to have one mean free path λ, which isn't calculated. Correlations that make electrons heavier are left out.", "These are the figures of the magnetic order that is given, and can change much with that order.", "The remaining notes are on the crystal's structure and ground state.", "r²SCAN can give a metal moments that are too large, or that the real one lacks, and can choose the wrong order."], "caution": "Some of these results are doubtful; see the notes after them.", "values": {"plasma_frequency_eV": 0.73, "rms_fermi_velocity_1e5_m_per_s": 0.9, "resistivity_times_mean_free_path_1e-16_ohm_m2": 87.2, "lowest_plasma_frequency_eV": 0.18, "highest_plasma_frequency_eV": 1.24, "resistivity_times_mean_free_path_along_best_axis_1e-16_ohm_m2": 30.9, "resistivity_times_mean_free_path_along_worst_axis_1e-16_ohm_m2": null}, "structure": {"cell": {"a": 8.828, "b": 6.912, "c": 5.983, "beta": 124.32}, "sites": [["Cs", "2a", 0, 0, 0], ["O", "8j", 0.046, 0.4112, 0.7703], ["O", "8j", 0.2021, 0.0896, 0.662]], "relaxed_in": "r²SCAN", "starting_structure": "a guess, made by putting other elements into another crystal's structure, and relaxing or resizing it with learned potentials"}, "ground_state": {"method": "r²SCAN", "program": "dft", "energy_above_hull_meV_per_atom": 0, "magnetic_order": "antiferromagnetic", "kind_of_order_is_decided_in_this_method": false}, "notes_on_the_results": {"notes": ["The plasma frequency is 1.24 eV along b, 0.20 at 3° from the normal to the ab plane and 0.18 at 3° from a, with a root mean square of 0.73. On their own k-mesh, these sums have 0.43 states per eV and atom at the Fermi level.", "The resistivity times λ is 30.9 × 10⁻¹⁶ Ω m² along b, 860 at 16° from the normal to the ab plane and 1100 at 16° from a, with a harmonic mean of 87.2. A product of over 999 isn't given as a value, since it is only rough, and the k-mesh's noise can make it far too low.", "A plasma frequency under 0.2 eV may be mostly the k-mesh's noise.", "Its free electrons move almost only along one direction. Such a metal often opens a gap by a Peierls distortion, which needs a larger cell or less symmetry than the relaxation allows.", "The remaining notes are on the crystal's structure and ground state.", "The crystal's relaxation began in space group C2 with 9 atoms in the primitive cell, and ended within 0.03 Å of the higher symmetry of space group C2/m.", "The magnetic order is undecided, since the lowest states are too close to rank with confidence.", "The crystal's O₂ or O₃ groups have unpaired electrons, which r²SCAN spreads into a band. The superoxides of K, Rb and Cs are really insulators (Kováčik et al., 2012, arXiv:1206.1423), and this crystal may well be one too."]}, "run_times": {"this_property": ["r²SCAN single point with band energies, 5 runs (18 atoms, 300 k-points, spin-polarised): from 37 s (bands at 122 k-points) to 2.6 min (bands at 892 k-points) on 16 vCPUs, summing to 8.4 min.", "BoltzTraP2, band interpolation and Boltzmann transport, 3 runs (18 atoms, 6 bands): from 2 s (122 irreducible k-points) to 5 s (892 irreducible k-points) on 4 vCPUs (AMD EPYC), summing to 9 s.", "Together these used 2.3 vCPU-hours."]}}